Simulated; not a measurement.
{"title": "Selective deposition: MoO₂Cl₂ [dichlorodioxomolybdenum] on a layer of the inhibitor thiophene on bare Mo(110)", "layer": {"each_molecule_binds_by": "thiophene → C₄H₄S*", "molecules_in_the_full_cell": 4, "molecules_per_nm2": 2.6, "note": "The layer is taken as given here, whether or not it would form and last at a process's temperature."}, "notation": "A star marks what is bound to the surface, and an inhibitor's group is written as its formula in square brackets.", "series": [{"series": "Selective deposition: MoO₂Cl₂ [dichlorodioxomolybdenum] on a layer of thiophene on each surface", "what_changes": "the surface"}, {"series": "Selective deposition: each precursor on a layer of thiophene on bare Mo(110)", "what_changes": "the precursor"}, {"series": "Selective deposition: MoO₂Cl₂ [dichlorodioxomolybdenum] on a layer of each inhibitor on bare Mo(110)", "what_changes": "the inhibitor"}], "method": {"slab": "The slab was cut from the bulk crystal, with 4 atomic layers. The lowest 2 are held at the bulk's places. Its pattern was then repeated in a wider cell. Learned potentials proposed the layer's packing. For this record DFT relaxed all but the 44 held atoms of the slab's 124 (Mo₈₈C₁₆H₁₆S₄), in a periodic cell of 12.96 by 13.34 Å at 117° (1.54 nm²) that is 25 Å high. Those atoms and that height are the full layer's.", "dft": "Plane-wave PAW DFT, with a cutoff of 540 eV (around which the plane waves fade out), a 2×2 mesh of k-points shifted from Γ by 0.5 and 0.5 of a step, Gaussian smearing of 0.2 eV and a dipole correction. Each gas is one molecule in a box, at the same cutoff. Structures were converged on r²SCAN+rVV10's own forces, to 0.05 eV/Å, or at worst 0.1, unless a doubt says otherwise, by our optimiser, in which a learned potential only chooses the next point. Each energy is then a single point with a search for lower electronic states, magnetic ones included. The values in optB88-vdW and rev-vdW-DF2 are such single points on r²SCAN+rVV10's structures, and not those methods' own minima or saddles.", "search": "The structures were proposed by the potential PET-MAD (PET-MAD-S 1.6, learned from r²SCAN without spin), with D3(BJ) added. For binding, the whole precursor was dropped on the layer from up to 32 starts, and the lowest were briefly annealed with the layer. A reaction's own start counts as bound too, unless the potential's way in to it has a hump that would hinder it. A lower start behind such a hump is noted, or listed as a reaction if it binds by over 1.8 eV. Each search's energies count from the lowest, in DFT, of a few forms of the layer alone, among them any lower one that it had itself made. These reactions were searched, unless a note says otherwise: the sort that is fastest on the clean face and up to two others, at the roomiest places that the layer leaves, and the likeliest of a few sorts of attack on the inhibitor. For each, the precursor was lowered into the layer from up to 32 starts, held with its bonds half made, and annealed. The lowest structures were climbed to saddles, or scanned along those bonds. Where the top was low, the precursor was also drawn back out by stages, to look for a higher point on its way in. DFT then converged the best path's top and its products, but didn't follow the path between them. A saddle has a negative curvature in DFT along the reacting bonds, and may have soft unstable motions besides. Where none was reached, the top is a structure that springs held, without the springs' energy, which can lie above or below the true saddle. Where the way in has a top too, the values are for the one whose free energy at 500 K is estimated to be higher, and each rate takes whichever is higher by its own method and temperature. A second learned potential also annealed some of the best structures, and its structure is used where DFT found that clearly lower. A lower pose or path, or another reaction altogether, may exist.", "states": "All of these are r²SCAN+rVV10's, unless a key names another method. An atom's number is its place in the cell, and a bonded neighbour is any atom within about 1.3 times the sum of the covalent radii, which at a saddle can be a mere contact. Energies count from the surface before the step, with any arriving gas far away. The dipole is the whole cell's, and is positive where its positive end is on top. The room above a site is the mean distance to the inhibitors' nearest heavy atom from points 1.5, 3 and 4.5 Å above it, each counted up to 6 Å. Positions are those of the precursor and the atoms that hold it, with the vacuum along +z.", "rates": "Rates are by transition-state theory, from each named method's energies on r²SCAN+rVV10's structures, with a value for each temperature. The spread is the range of the methods' logarithms. rev-vdW-DF2 and optB88-vdW are close kin, so their agreement shows little. Gases are ideal, with their translation, rigid rotation, symmetry number and spin. Vibrations from the clean face are r²SCAN+rVV10's harmonic ones for the same sort of state without the inhibitor, so they leave out any entropy that crowding takes. Estimated vibrations come from a rule of ours, which turns a gas's rigid motions into soft vibrations and is fitted to calculated ones, so their prefactors are only typical ones. On 919 calculated states, most of them outside that fit, it misses the free energy's thermal part by 12% on average (about 13-fold in a rate at 280 °C), and by far more with bulky ligands, so it's shifted to match a like calculated state where there is one. Every site is taken to cover 0.2 nm², to match the calculated one, to ignore its neighbours and to trap each molecule that strikes it while it's empty. Desorption follows from that by detailed balance. “At once” marks a constant over kT/h, about 10¹³ s⁻¹, where this theory fails and no spread is given. A reaction's rate is how fast an unreacted site is converted for good, if that were its only reaction. A product can fall back until its by-product leaves, or until a further step uses it up, which is assumed to take a second. Only the time that a site spends unreacted is counted, so a rate can exceed that step's. The rate includes the wait for a molecule, so it can't exceed the collisions, and methods that all reach that limit may still differ on the barrier. Tunnelling, other conformers and a weakly bound molecule's free gliding are left out, so the spread isn't the whole error. These are single steps on an ideal face, and not rates of growth."}, "known_errors": ["This method's transition states missed our check against measurements: r²SCAN+rVV10 put 18 of 19, mostly of small molecules on silicon and metals, lower against the gas than experiments do, and was off by 0.38 eV on average (76% of their mean size, or 3.7 decades in a rate at 250 °C), and rev-vdW-DF2 by 0.30 eV (59%). A second check judged r²SCAN+rVV10's mean errors by pass marks that we fixed beforehand. Its measurements are mostly of small molecules, and its desorptions mostly of weakly bound ones, near 200 K. The 55 free-energy barriers to desorption from metals were 22% off, mostly too high, which passes, but is no better than guessing one value for all (rev-vdW-DF2 was 30% off, mostly too low, and misses). Without Au and Ag r²SCAN+rVV10's error is 32%, which would miss. The 31 on bare oxides and graphite were 18% off, which passes (rev-vdW-DF2 was 29% off, and misses). The 20 prefactors of desorption were 1.5 decades off, mostly too high, which only just passes, but is no better than guessing one value for all. The 16 free-energy barriers to a first reaction on metals were 26% off, mostly too low, which misses (rev-vdW-DF2 was 26% off, mostly too low, and misses). The 14 free-energy barriers to a layer's decomposition on metals were 51% off, mostly too high, which misses, and is no better than guessing one value for all (rev-vdW-DF2 was 50% off, and misses). The worst was four times too high, in a perfect layer that left its fragments no free site, and 3 more layers gave no value. The 10 chances that a precursor reacts at a collision were 4.2 decades off, too high in 8, which misses, and is no better than guessing one value for all (rev-vdW-DF2 was 4.0 decades off, too high in 8, and misses). About half of those references are our estimates from the dose that saturates a face, whereas the calculation is for its best site. The 12 chances that H₂ or CH₄ reacts at a collision with a metal were 1.6 decades off, too high in 12, which passes (rev-vdW-DF2 was 1.0 decades off, too high in 10, and passes). The 43 full layers' densities were 27% off, which misses. On metals the outcome was right for 42 of 43 molecules that react on heating, and 18 of 27 that leave whole, which misses. Another 5 of its slowest cases hadn't ended. No rate was checked for a precursor of Mo, Ru or Hf, on a native oxide, or for any precursor on a layer.", "The layer is one packing in a small periodic cell, on an ideal slab, and a missing molecule repeats in every cell. A real layer has a range of gaps, and boundaries and dirt, and can spread aside to make room. A co-reactant can also change it, as by hydrolysing a silane's remaining ligands. So these numbers don't say whether a real film grows. No barrier in a layer has been checked against a measurement.", "Forty cases on layers were searched again, from another seed and with twice the effort. In r²SCAN+rVV10, 76 bound states moved by 0.06 eV on average (5% of the binding), and three were lower by 0.2 to 0.9 eV. 126 reactions' tops moved by 0.15 eV (13% of their mean distance from the gas's level): 12 were lower by 0.2 to 1.3 eV, and 14 higher by 0.2 to 1.0. So the fastest rate at 250 °C moved over a hundredfold on 17 of 75 faces. Both searches share their potentials and their rules for sites, and can miss the same path.", "Outside the rates, energies are electronic ones, extrapolated to no smearing, with no zero-point, thermal or entropy terms and no spin–orbit coupling. They hold for this slab and coverage, and the slab's size wasn't varied for this case.", "These are calculated steps on ideal slabs, and no forecast of whether or where a film grows, even where the methods agree. A rule that we built on such steps called 22 of 50 published cases of selective deposition rightly (44%), where always saying “no selectivity” gets 25."], "on_the_full_layer": {"the_layer_alone": {"room_above_the_roomiest_site_Å": 2.6, "work_function_eV": 3.76, "dipole_e_Å": 0.91}, "binding": {"value": {"quantity": "adsorption energy of the whole precursor, which is negative where it binds", "eV": {"r²SCAN+rVV10": -2.29, "optB88-vdW": -2.07, "rev-vdW-DF2": -1.89}, "agreement": "The slab's 3 methods with dispersion agree on the sign, and span 0.40 eV, or 17% of r²SCAN+rVV10's value."}, "held_by": "bonding of its O to the face's Mo and bonding of its Mo to an inhibitor's S", "shortest_distances_Å": {"its Mo to an inhibitor's S": 2.54, "its O to the face's Mo": 1.91}, "height_of_its_Mo_above_the_undisturbed_layer's_highest_heavy_atom_Å": 1.4, "bader_charge_of_the_bound_molecule_e": -0.83}, "reactions": [{"sort": "scission of its Mo–Cl bond", "equation": "MoO₂Cl₂ → MoO₂Cl* + Cl*", "outcome": "Its products didn't keep their bonds as DFT relaxed them."}, {"sort": "scission of its Mo–O bond", "equation": "MoO₂Cl₂ → MoOCl₂* + O*", "outcome": "DFT converged a saddle, which in the learned potential leads from the whole precursor to the products. On the way in between the inhibitors, the potential found no hump that lay above both its own top of the reaction and a level 1.1 eV under the gas.", "values": [{"quantity": "energy of the saddle, from the layer and the gas apart", "eV": {"r²SCAN+rVV10": -1.5, "optB88-vdW": -1.18, "rev-vdW-DF2": -1.11}, "agreement": "The slab's 3 methods with dispersion agree on the sign, and span 0.39 eV, or 26% of r²SCAN+rVV10's value."}, {"quantity": "barrier, from the bound precursor to the saddle", "eV": {"r²SCAN+rVV10": 0.79, "optB88-vdW": 0.89, "rev-vdW-DF2": 0.78}, "agreement": "The slab's 3 methods with dispersion span 0.11 eV, or 14% of r²SCAN+rVV10's value."}, {"quantity": "that top less the same reaction's on the clean face, each from its own reactants apart, in its own cell and at its own best site, which needn't be the same one", "eV": {"r²SCAN+rVV10": 3.66, "optB88-vdW": 3.45, "rev-vdW-DF2": 3.54}, "agreement": "The slab's 3 methods with dispersion agree on the sign, and span 0.21 eV, or 6% of r²SCAN+rVV10's value."}, {"quantity": "reaction energy with all the products on the surface, from the layer and the gas apart", "eV": {"r²SCAN+rVV10": -1.53, "optB88-vdW": -1.22, "rev-vdW-DF2": -1.14}, "agreement": "The slab's 3 methods with dispersion agree on the sign, and span 0.39 eV, or 25% of r²SCAN+rVV10's value."}], "states": [{"state": "the reaction's top", "energy_eV": -1.5, "lengths_Å": {"Mo125–O127": 3.15, "O127–Mo70": 2.1}, "height_of_its_Mo_above_the_undisturbed_layer's_highest_heavy_atom_Å": 1.4, "bonded_neighbours_Å": {"Mo70": "O127 2.10, H124 2.14, C120 2.25, 10 Mo at 2.66 to 3.16", "Mo125": "O126 1.67, S92 2.30, Cl128 2.31, Cl129 2.31", "O127": "Mo80 1.97, Mo75 2.10, Mo70 2.10"}, "bader_charges_e": {"Mo70": 0.52, "Mo125": 1.87, "O127": -1.13}, "work_function_eV": 4.67, "dipole_e_Å": 0.13}, {"state": "the products on the surface", "energy_eV": -1.53, "lengths_Å": {"Mo125–O127": 3.65, "O127–Mo70": 2.08}, "height_of_its_Mo_above_the_undisturbed_layer's_highest_heavy_atom_Å": 1.6, "bonded_neighbours_Å": {"Mo70": "O127 2.08, H124 2.16, C120 2.25, 10 Mo at 2.65 to 3.16", "Mo125": "O126 1.67, S92 2.30, Cl128 2.31, Cl129 2.31", "O127": "Mo80 1.96, Mo75 2.07, Mo70 2.08"}, "bader_charges_e": {"Mo70": 0.53, "Mo125": 1.85, "O127": -1.11}, "work_function_eV": 4.57, "dipole_e_Å": 0.21}], "positions_Å": {"the reaction's top": "Mo70 3.46 5.89 12.64; Mo75 5.65 3.84 12.89; Mo80 3.00 3.17 12.53; S92 0.47 4.21 14.64; Mo125 1.94 3.90 16.38; O126 2.25 2.26 16.45; O127 3.87 4.27 13.92; Cl128 3.43 5.54 17.05; Cl129 0.24 4.29 17.90"}}], "not_searched": ["No attack on the inhibitor was searched, since none of the usual sorts suits it and this precursor."], "rates": {"celsius": [250, 400, 550], "gas_pressure_Pa": 10, "log10_collisions_with_a_site_per_second": [4.2, 4.2, 4.1], "the_whole_molecule": {"vibrations": "estimated", "entropy_of_adsorption_J_per_mol_K_at_400_C_and_1_bar": -196, "desorption": {"log10_prefactor_per_second_at_400_C": 18.2, "arrhenius_activation_energy_eV_at_400_C": {"r²SCAN+rVV10": 2.18, "rev-vdW-DF2": 1.78, "optB88-vdW": 1.96}, "log10_rate_constant_per_second": {"r²SCAN+rVV10": [-2.8, 1.9, 4.8], "rev-vdW-DF2": [1.0, 4.9, 7.3], "optB88-vdW": [-0.7, 3.5, 6.2], "spread": [3.8, 3.0, 2.5]}}, "log10_share_of_sites_taken_if_it_did_not_react": {"r²SCAN+rVV10": [0.0, 0.0, -0.8], "rev-vdW-DF2": [0.0, -0.8, -3.2], "optB88-vdW": [0.0, -0.1, -2.1], "spread": [0.0, 0.8, 2.4]}}, "reactions": [{"equation": "MoO₂Cl₂ → MoOCl₂* + O*", "note": "By r²SCAN+rVV10 at 250 °C its product mostly falls back, so its rate rests on the assumed further step, and would be higher if that is quicker.", "vibrations": "estimated", "over_its_transition_state_from_the_bound_molecule": {"log10_prefactor_per_second_at_400_C": 13.2, "arrhenius_activation_energy_eV_at_400_C": {"r²SCAN+rVV10": 0.85, "rev-vdW-DF2": 0.84, "optB88-vdW": 0.95}, "log10_rate_constant_per_second": {"r²SCAN+rVV10": [5.0, 6.9, 8.0], "rev-vdW-DF2": [5.1, 6.9, 8.1], "optB88-vdW": [4.1, 6.1, 7.4], "spread": [1.0, 0.8, 0.7]}}, "log10_reverse_rate_constant_per_second": {"r²SCAN+rVV10": [12.4, 12.5, 12.7], "rev-vdW-DF2": [12.4, 12.6, 12.7], "optB88-vdW": [12.3, 12.5, 12.6], "spread": [0.1, 0.1, 0.1]}, "log10_rate_of_first_reaching_its_product_per_site_per_second": {"r²SCAN+rVV10": [4.2, 4.2, 4.1], "rev-vdW-DF2": [4.2, 4.2, 4.1], "optB88-vdW": [3.8, 4.2, 4.1], "spread": [0.4, 0.0, 0.0]}, "log10_rate_per_site_per_second": {"r²SCAN+rVV10": [-7.3, -5.7, -5.4], "rev-vdW-DF2": [-7.3, -6.4, -7.8], "optB88-vdW": [-8.2, -6.5, -7.3], "spread": [0.9, 0.8, 2.4]}}]}}, "on_the_layer_with_one_molecule_missing": {"the_layer_alone": {"room_above_the_roomiest_site_Å": 4.2, "work_function_eV": 3.85, "dipole_e_Å": 0.85}, "binding": {"value": {"quantity": "adsorption energy of the whole precursor, which is negative where it binds", "eV": {"r²SCAN+rVV10": -5.5, "optB88-vdW": -4.88, "rev-vdW-DF2": -4.91}, "agreement": "The slab's 3 methods with dispersion agree on the sign, and span 0.62 eV, or 11% of r²SCAN+rVV10's value."}, "held_by": "bonding of its Mo to the face's Mo, bonding of its O to the face's Mo and bonding of its Cl to the face's Mo", "shortest_distances_Å": {"its Mo to the face's Mo": 2.5}, "height_of_its_Mo_above_the_undisturbed_layer's_highest_heavy_atom_Å": -0.5, "bader_charge_of_the_bound_molecule_e": -2.57}, "reactions": [{"sort": "scission of its Mo–Cl bond", "equation": "MoO₂Cl₂ → MoO₂Cl* + Cl*", "outcome": "No barrier to the change of bonds was calculated, since in the learned potential this path's top lay over 0.4 eV under the gas, and the precursor didn't stay whole at its start.", "values": [{"quantity": "reaction energy with all the products on the surface, from the layer and the gas apart", "eV": {"r²SCAN+rVV10": -4.98, "optB88-vdW": -4.4, "rev-vdW-DF2": -4.44}, "agreement": "The slab's 3 methods with dispersion agree on the sign, and span 0.58 eV, or 12% of r²SCAN+rVV10's value."}], "states": [{"state": "the products on the surface", "energy_eV": -4.98, "lengths_Å": {"Mo116–Cl120": 3.21, "Mo116–Mo82": 2.77, "Cl120–Mo83": 2.54}, "height_of_its_Mo_above_the_undisturbed_layer's_highest_heavy_atom_Å": -0.3, "bonded_neighbours_Å": {"Mo82": "Cl120 2.60, 11 Mo at 2.64 to 3.19", "Mo83": "S101 2.42, Cl120 2.54, 10 Mo at 2.65 to 3.23", "Mo116": "O117 1.82, O118 1.95, Cl119 2.30, Mo81 2.53, Mo82 2.77, Mo77 2.82, Mo76 3.27", "Cl120": "Mo78 2.52, Mo83 2.54, Mo82 2.60"}, "bader_charges_e": {"Mo82": 0.23, "Mo83": 0.29, "Mo116": 1.36, "Cl120": -0.63}, "work_function_eV": 4.08, "dipole_e_Å": 0.63}], "positions_Å": {"the products on the surface": "Mo76 -0.80 12.96 12.62; Mo77 -1.09 10.27 12.69; Mo78 -1.46 7.62 12.59; Mo81 -3.47 12.38 12.53; Mo82 -3.81 9.76 12.72; Mo83 -4.19 7.05 12.65; Mo116 -2.72 11.35 14.72; O117 -1.10 10.53 14.70; O118 -2.37 13.19 14.16; Cl119 -4.32 11.14 16.36; Cl120 -2.93 8.15 14.56"}}], "not_searched": ["No further reaction was searched, since in the learned potential the precursor reacts freely with the face itself."], "note_on_the_rates": "The bound precursor hardly leaves at these temperatures, so its metal is taken up however slowly it then reacts.", "rates": {"celsius": [250, 400, 550], "gas_pressure_Pa": 10, "log10_collisions_with_a_site_per_second": [4.2, 4.2, 4.1], "the_whole_molecule": {"vibrations": "estimated", "entropy_of_adsorption_J_per_mol_K_at_400_C_and_1_bar": -196, "desorption": {"log10_prefactor_per_second_at_400_C": 18.2, "arrhenius_activation_energy_eV_at_400_C": {"r²SCAN+rVV10": 5.39, "rev-vdW-DF2": 4.79, "optB88-vdW": 4.77}, "log10_rate_constant_per_second": {"r²SCAN+rVV10": [-33.8, -22.2, -14.8], "rev-vdW-DF2": [-28.1, -17.7, -11.2], "optB88-vdW": [-27.8, -17.5, -11.0], "spread": [6.0, 4.7, 3.8]}}, "log10_share_of_sites_taken_if_it_did_not_react": {"r²SCAN+rVV10": [0.0, 0.0, 0.0], "rev-vdW-DF2": [0.0, 0.0, 0.0], "optB88-vdW": [0.0, 0.0, 0.0], "spread": [0.0, 0.0, 0.0]}}, "reactions": [{"equation": "MoO₂Cl₂ → MoO₂Cl* + Cl*", "note": "No barrier was found on the path to its product. By r²SCAN+rVV10 at 250 °C its product mostly falls back, so its rate rests on the assumed further step, and would be higher if that is quicker, as when its parts move apart on the metal or one of them desorbs.", "vibrations": "from the clean face and estimated", "log10_rate_of_first_reaching_its_product_per_site_per_second": {"r²SCAN+rVV10": [4.2, 4.2, 4.1], "rev-vdW-DF2": [4.2, 4.2, 4.1], "optB88-vdW": [4.2, 4.2, 4.1], "spread": [0.0, 0.0, 0.0]}, "log10_rate_per_site_per_second": {"r²SCAN+rVV10": [-5.0, -3.9, -3.2], "rev-vdW-DF2": [-4.5, -3.5, -2.9], "optB88-vdW": [-4.6, -3.6, -2.9], "spread": [0.5, 0.4, 0.3]}}]}}, "run_times": ["annealing of the layer with the learned potential PET-MAD and D3(BJ), 2 runs (115 to 124 atoms): 229 to 595 s each on 16 vCPUs (AMD EPYC).", "search for the precursor's poses on the layer with the learned potential PET-MAD and D3(BJ), 2 runs (120 to 129 atoms): 595 to 619 s each on 16 vCPUs (AMD EPYC).", "search for the precursor's reaction in the layer with the learned potential PET-MAD and D3(BJ), 3 runs (120 to 129 atoms): 1,670 to 3,467 s each on 16 vCPUs (AMD EPYC).", "r²SCAN+rVV10 relaxation of a molecule in the DFT code, with the learned potential PET-MAD choosing the steps (5 atoms): 22 s on 8 vCPUs (AMD EPYC).", "r²SCAN+rVV10 single point of a molecule in the DFT code, with a search for lower electronic states (5 atoms): 33 s on 8 vCPUs (AMD EPYC).", "r²SCAN+rVV10 relaxation, with the learned potential PET-MAD choosing the steps, 11 runs (115 to 129 atoms): 51 to 901 s each on 16 vCPUs (AMD EPYC, Intel Xeon).", "anneals by molecular dynamics, and relaxations with a learned potential, and not DFT, 6 runs (120 to 129 atoms): 56 to 232 s each on one shared H100.", "r²SCAN+rVV10 single point, with a search for lower electronic states, 10 runs (115 to 129 atoms): 903 to 5,456 s each on 16 vCPUs (AMD EPYC, Intel Xeon).", "r²SCAN+rVV10 relaxation, with the learned potential PET-MAD choosing the steps (129 atoms): 767 s on 32 vCPUs (Intel Xeon).", "r²SCAN+rVV10 single point, with a search for lower electronic states, 2 runs (129 atoms): 410 to 527 s each on 32 vCPUs (AMD EPYC).", "r²SCAN+rVV10 search for a saddle in the DFT code, with the learned potential PET-MAD choosing the steps, 2 runs (129 atoms): 522 to 1,504 s each on 16 vCPUs (AMD EPYC).", "r²SCAN+rVV10 search for a saddle in the DFT code, with the learned potential PET-MAD choosing the steps (129 atoms): 977 s on 32 vCPUs (AMD EPYC).", "rev-vdW-DF2 single point, with a search for lower electronic states, 7 runs (115 to 129 atoms): 453 to 3,702 s each on 16 vCPUs (AMD EPYC, Intel Xeon).", "optB88-vdW single point, with a search for lower electronic states, 7 runs (115 to 129 atoms): 385 to 5,669 s each on 16 vCPUs (AMD EPYC, Intel Xeon).", "rev-vdW-DF2 single point of a molecule in the DFT code, with a search for lower electronic states (5 atoms): 16 s on 8 vCPUs (AMD EPYC).", "optB88-vdW single point of a molecule in the DFT code, with a search for lower electronic states (5 atoms): 15 s on 8 vCPUs (AMD EPYC).", "rev-vdW-DF2 single point, with a search for lower electronic states, 2 runs (129 atoms): 255 to 384 s each on 32 vCPUs (AMD EPYC, Intel Xeon).", "optB88-vdW single point, with a search for lower electronic states, 2 runs (129 atoms): 417 to 645 s each on 32 vCPUs (Intel Xeon)."]}